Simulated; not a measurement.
{"formula": "YCo2Sb2", "space_group": "I4/mmm", "property": "magnetic moments under pressure", "method": {"name": "r²SCAN, from cells of slightly less and more volume with the shape and atoms relaxed, at 0 K", "program": "dft", "known_error": "In our tests of r²SCAN on three strongly magnetic metals, the net moment's fall with pressure was within 12% of the measured one in two of them, but three times too small in YFe₂, and in 29 crystals whose d ln m/d ln V was 1 or more, another meta-GGA found no magnetic order in half, and typically differed by a factor of two in the rest."}, "notes": ["The values leave out spin–orbit coupling.", "The remaining notes are on the crystal's structure and ground state.", "r²SCAN puts the magnetic metals Cr, Fe and Co too low in energy beside many of their compounds, so one that has been made can seem unstable, most of all where that element is among its competing phases.", "r²SCAN can give a metal moments that are too large, or that the real one lacks, and can choose the wrong order."], "caution": "The crystal's structure or ground state is in some doubt; see the notes after the results.", "values": {"log_moment_slope_with_log_volume": 1.14, "hydrostatic_bulk_modulus_GPa": 107}, "structure": {"cell": {"a": 4.254, "c": 10.653}, "sites": [["Y", "2a", 0, 0, 0], ["Co", "4d", 0, 0.5, 0.25], ["Sb", "4e", 0, 0, 0.366]], "relaxed_in": "r²SCAN", "starting_structure": "a guess, made by putting other elements into a known structure and scaling its cell"}, "ground_state": {"method": "r²SCAN", "program": "dft", "energy_above_hull_meV_per_atom": 239, "magnetic_order": "ferromagnetic", "kind_of_order_is_decided_in_this_method": false}, "notes_on_the_results": {"notes": ["With 2% less and more volume (steps of 0.02 in ln V), and the shape and atoms relaxed, in the same magnetic order, the pressure changes by +2.26 and −2.04 GPa, which is a bulk modulus of 107 GPa. Each 1% of volume changes a by 0.36% and c by 0.28%.", "The integral of the spin density's size, which is 0.46 μB per atom, changes by −2.14% when squeezed and by +2.40% when stretched, so d ln m/d ln V is 1.14. The net moment changes by −0.027 and +0.033 μB per formula unit.", "The remaining notes are on the crystal's structure and ground state.", "The magnetic order is undecided, since the lowest states are too close to rank with confidence."]}, "run_times": {"this_property": ["r²SCAN relaxation in a fixed cell, 5 runs (5 atoms, 864 k-points, spin-polarised): from 6 s (1 step) to 10 s (3 steps) on 16 vCPUs (AMD EPYC), summing to 39 s."]}}